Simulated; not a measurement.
{"formula": "Gd3Bi2O8", "space_group": "Cm", "property": "refractive index and optical absorption", "method": {"name": "r²SCAN by independent particles, moved to HSE06's gap, without excitons, local fields, phonons or spin–orbit coupling", "program": "dft", "known_error": "We have no test on magnets, and in our tests on 54 other crystals with direct gaps over 1.2 eV, it missed the refractive index measured below the gap by 3% on average."}, "notes": ["Spin–orbit coupling, which is left out, may change the gap and this spectrum.", "The onsets share the error of HSE06's gap. In our tests on 56 compounds of Tl, Pb or Bi, HSE06 without spin–orbit coupling missed the measured gap by 0.5 eV on average, and was usually too wide.", "The remaining notes are on the crystal's structure and ground state.", "The ground state's band edges weren't searched for again with spin–orbit coupling, so its gap with that may be too wide. The ground state's two gaps alone don't show whether spin–orbit coupling has inverted the bands.", "r²SCAN can choose the wrong magnetic order, or give one to a crystal that really has none."], "caution": "Some of these results are doubtful; see the notes after them.", "values": {"refractive_index_at_long_wavelengths": 3.06, "electronic_permittivity": 9.37, "refractive_index_at_589_nm": 2.09, "refractive_index_at_589_nm_by_polarisation": {"along b": 1.73, "at 42° from c": 2.11, "at 11° from a": 2.38}, "birefringence_at_long_wavelengths": 1.775, "birefringence_at_589_nm": 0.651, "abbe_number": null, "onset_of_direct_absorption_at_1_per_μm_eV": 0.82, "onset_above_band_gap_eV": 0.13, "onset_of_direct_absorption_at_10_per_μm_eV": 0.82, "direct_absorption_at_589_nm_per_μm": 0.09, "efficiency_of_an_ideal_solar_cell_0.5_μm_thick_by_direct_absorption_percent": 17.1}, "structure": {"cell": {"a": 13.104, "b": 3.734, "c": 9.614, "beta": 120.55}, "sites": [["Gd", "2a", 0, 0, 0], ["Gd", "2a", 0.1676, 0, 0.7516], ["Gd", "2a", 0.5547, 0, 0.374], ["Bi", "2a", 0.3814, 0, 0.6202], ["Bi", "2a", 0.7774, 0, 0.1813], ["O", "2a", 0.1718, 0, 0.5052], ["O", "2a", 0.1975, 0, 0.0166], ["O", "2a", 0.3558, 0, 0.3379], ["O", "2a", 0.372, 0, 0.8586], ["O", "2a", 0.5814, 0, 0.6364], ["O", "2a", 0.6047, 0, 0.168], ["O", "2a", 0.9488, 0, 0.1958], ["O", "2a", 0.975, 0, 0.7412]], "relaxed_in": "r²SCAN", "starting_structure": "a calculated one from the Materials Project"}, "ground_state": {"method": "r²SCAN", "program": "dft", "energy_above_hull_meV_per_atom": 98, "magnetic_order": "antiferromagnetic"}, "notes_on_the_results": {"notes": ["Every transition is moved up by 0.56 eV, which makes the least direct gap 0.82 eV, as in HSE06. The band gap in HSE06 is 0.69 eV, and without phonons nothing is absorbed between the two.", "The transition across r²SCAN's least direct gap is weak: its Kane energy 2|p|²/m is 0.27 eV, as a mean over polarisations. No transition at that point up to 3.0 eV higher has a mean Kane energy of 1 eV. But absorption is strong just above that gap, so the transition across the least direct gap doesn't describe the edge.", "Up to 8 eV, the mean ε₂, smoothed, has peaks of 18 at 0.9 eV, 2.6 at 1.6 eV, 1.7 at 3.1 eV and 5.7 at 6.0 eV.", "Light of 589 nm lies above the direct gap, so the index there is the real part of a complex one, which we haven't tested and which can change fast with the wavelength. The mean index rises by 0.4804 from 656 to 486 nm, for an Abbe number of 2.3, which doesn't count, since the crystal absorbs at or near those wavelengths.", "Sunlight (AM1.5G) offers 60.9 mA/cm² above the band gap of 0.69 eV, of which a film 500 nm thick on a mirror, with no reflection at its front, absorbs 45.4 by direct transitions. With only the radiative loss of a perfect absorber with that gap, a film's efficiency would be 17.1%. That is as uncertain as the absorption near the edge.", "The shift exceeds the gap that it corrects, so the strength of the absorption near the edge is uncertain. Where that absorption is strong, the index is uncertain too, even at long wavelengths. In a magnet one shift for all transitions is crude, and those within an ion's own shell, which colour many such crystals, are missing. With Bi, spin–orbit coupling could lower the edge by as much as 1.2 eV. If p, d or f levels of Bi form a band edge, spin–orbit coupling mixes them, which can brighten a weak or forbidden transition, though not one that parity forbids. r²SCAN misplaces the f levels of Gd, so the transitions from or to them are unreliable.", "The remaining notes are on the crystal's structure and ground state.", "In r²SCAN, a gap as narrow as this crystal's is often half the real one, or less."]}, "run_times": {"this_property": ["HSE06 single point with band energies, 3 runs (26 atoms, 18 k-points, spin-polarised): from 9.2 min to 24 min (both of those: bands at 5 k-points) on 16 vCPUs, summing to 43 min.", "PBEsol+U single point, 2 runs (26 atoms, 8 k-points, spin-polarised): 15 to 36 s each on 4 vCPUs (AMD EPYC).", "PBEsol+U search for the lowest filling of the orbitals (26 atoms, 8 k-points, spin-polarised, light settings): 56 s on 4 vCPUs (AMD EPYC).", "r²SCAN single point with independent-particle optics, 2 runs (26 atoms, 270 k-points, spin-polarised): 4.3 min (1 k-point for the optics, 103 empty bands) and 3.2 h (156 empty bands) on 16 vCPUs (AMD EPYC).", "Together these used 65 vCPU-hours."]}}